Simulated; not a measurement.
{"formula": "YAg3Al", "space_group": "P2_1/m", "property": "electric field gradients and quadrupole couplings", "method": {"name": "r²SCAN", "program": "dft", "known_error": "In our tests on 74 crystals, 83 quadrupole couplings of various elements lay typically 10% from the measured ones, and within 25% four times in five, though small ones can be far off."}, "notes": ["The gradients are for atoms at rest. Vzz is the tensor's principal value of largest size. A coupling is the size of eQVzz/h, for the isotope's tabulated quadrupole moment Q (Stone, IAEA, INDC(NDS)-0833, 2021). A site's number counts its element's sites in the structure's order."], "caution": "Some of these results are doubtful; see the notes after them.", "values": {"sites": {"Y": {"Vzz_1e21_V_per_m2": -2.45, "asymmetry": 0.28}, "Ag1": {"Vzz_1e21_V_per_m2": 2.61, "asymmetry": 0.96}, "Ag2": {"Vzz_1e21_V_per_m2": 5.69, "asymmetry": 0.57}, "Ag3": {"Vzz_1e21_V_per_m2": 7.35, "asymmetry": 0.22}, "Al": {"Vzz_1e21_V_per_m2": -1.05, "asymmetry": 0.09, "Vzz_axis": "at 61° to its shortest bond (to Ag)", "isotope": "27Al", "quadrupole_coupling_size_MHz": 3.72, "highest_NQR_line_MHz": 1.11}}}, "structure": {"cell": {"a": 6.236, "b": 4.567, "c": 7.221, "beta": 107.89}, "sites": [["Y", "2e", 0.1861, 0.25, 0.2008], ["Ag", "2e", 0.1371, 0.25, 0.7598], ["Ag", "2e", 0.4987, 0.25, 0.6219], ["Ag", "2e", 0.6407, 0.25, 0.0375], ["Al", "2e", 0.8013, 0.25, 0.4349]], "relaxed_in": "r²SCAN", "starting_structure": "a calculated one from the Alexandria database"}, "ground_state": {"method": "r²SCAN", "program": "dft", "energy_above_hull_meV_per_atom": 78, "magnetic_order": "none"}, "notes_on_the_results": {"notes": ["By Löwdin's projections, Al's p orbital along the axis of Vzz holds 0.96 electrons, and the two across it 0.87 each on average. These counts move charge from anions to cations, so they compare only between sites with like neighbours, and to about 0.03 electron. In our tests an imbalance of under 0.2 electron followed the gradient poorly.", "At Y, Ag1, Ag2 and Ag3, a coarser mesh of k-points may change the gradient by up to a quarter, or by 0.04 × 10²¹ V/m² where it is small.", "Where the asymmetry is near 1, Vzz's sign and axis say little."]}, "run_times": {"this_property": ["r²SCAN single point with electric field gradients, 2 runs (10 atoms): 14 s (960 k-points) and 65 s (2,106 k-points) on 16 vCPUs.", "r²SCAN single point (10 atoms, 448 k-points): 22 s on 16 vCPUs (Intel Xeon).", "Together these used 27 vCPU-minutes."]}}